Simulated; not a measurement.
{"formula": "CoInTiSe3", "space_group": "P2_1/m", "property": "relaxed structure and formation energy", "method": {"name": "r²SCAN", "program": "dft", "known_error": "On compounds other than oxides and halides in our tests, it missed measured formation enthalpies by 0.06 eV per atom and volumes by 1.6% on average. Its competing phases and elements may have used any of our builds. Put on one zero, their energies agreed within 0.13 meV per atom in nine of ten, but about one magnetic run in fifty ended in another state."}, "notes": ["A learned potential took the relaxation's first steps, and DFT finished it. No distortion of lower symmetry was looked for, except any that an order of spins or orbitals brings, so the crystal may be unstable against one.", "The hull is built from a list of measured and predicted phases of these elements, in the same method. Most of those were relaxed by a learned potential and then loosely by DFT, which in a few left the potential's cell as it was.", "In our tests the cohesive energies of 22 transition metals missed by 0.4 eV per atom on average, and a compound carries its elements' errors in proportion.", "A label such as Se1 counts that element's sites, in the structure's order.", "Our list of phases has no other structure of this formula, so none was compared.", "Its gap is called direct or indirect in the zone of the magnetic cell, which is 4 times as large as the crystal's primitive cell and folds its bands.", "r²SCAN's large moments can open a gap in a chalcogenide or pnictide of Fe, Co or Ni that is really a metal, as FeSe is, though a real gap may also be over twice as wide.", "r²SCAN can choose the wrong magnetic order, or give one to a crystal that really has none.", "r²SCAN puts the magnetic metals Cr, Fe and Co too low in energy beside many of their compounds, so this crystal's energy above the hull may be too high."], "caution": "Some of these results are doubtful; see the notes after them.", "structure": {"cell": {"a": 8.053, "b": 3.647, "c": 10.291, "beta": 114.52}, "sites": [["Co", "2e", 0.0723, 0.25, 0.112], ["In", "2e", 0.3124, 0.25, 0.7784], ["Ti", "2e", 0.7116, 0.25, 0.6719], ["Se", "2e", 0.0756, 0.25, 0.3424], ["Se", "2e", 0.5496, 0.25, 0.3849], ["Se", "2e", 0.7579, 0.25, 0.9284]], "relaxed_in": "r²SCAN", "before_relaxation": {"source": "a calculated one from the Alexandria database", "space_group": "P2_1/m", "cell": {"a": 8.494, "b": 3.627, "c": 9.474, "beta": 113.39}, "sites": [["Co", "2e", 0.0832, 0.25, 0.1018], ["In", "2e", 0.2466, 0.25, 0.7423], ["Ti", "2e", 0.7045, 0.25, 0.6729], ["Se", "2e", 0.0985, 0.25, 0.3585], ["Se", "2e", 0.5353, 0.25, 0.3664], ["Se", "2e", 0.7784, 0.25, 0.9613]]}}, "values": {"formation_energy_eV_per_atom": -0.783, "energy_above_hull_meV_per_atom": 94, "cohesive_energy_eV_per_atom": 4.02, "band_gap_eV": 0.53, "gap_is_direct": false, "least_direct_gap_eV": 0.57, "density_g_per_cm3": 5.54, "volume_Å3_per_atom": 22.91, "magnetic_order": "antiferromagnetic", "kind_of_order_is_decided_in_this_method": true, "net_moment_μB_per_formula_unit": 0.0, "dimensions_of_bonding": 3, "is_polar": false, "nearest_neighbours_Å": {"Co–Se": 2.36, "Ti–Se": 2.51, "In–Se": 2.99}, "neighbours": {"Co": "4 Se (1 at 2.36, 2 at 2.42 and 1 at 2.45 Å), 2 Co at 2.79 Å and 2 Ti at 2.84 Å [CoSe₄ tetrahedron, angles 98 to 114°]", "In": "5 Se (2 at 2.99, 1 at 3.26 and 2 at 3.38 Å) and 2 In at 3.65 Å [2 more Se at 3.76 Å]", "Ti": "6 Se at 2.51 to 2.69 Å and 2 Co at 2.84 Å [TiSe₆ octahedron, angles 77 to 105°]", "Se1": "1 Co at 2.36 Å, 2 Ti at 2.55 Å and 2 In at 3.38 Å", "Se2": "3 Ti (2 at 2.66 and 1 at 2.69 Å) and 2 In at 2.99 Å", "Se3": "3 Co (2 at 2.42 and 1 at 2.45 Å), 1 Ti at 2.51 Å and 1 In at 3.26 Å"}, "shortest_distances_of_other_pairs_Å": {"Ti–Ti": 3.65, "In–Ti": 3.8}, "lowest_mixture_of_other_formulas": [{"formula": "CoTi4Se8", "space_group": "C2/m", "share_of_atoms": 0.542, "formation_energy_eV_per_atom": -1.199, "structure_is_by_analogy": true}, {"formula": "InSe", "space_group": "P6_3/mmc", "share_of_atoms": 0.333, "formation_energy_eV_per_atom": -0.682, "structure_is_from": "the Materials Project"}, {"formula": "Co", "share_of_atoms": 0.125}], "energy_above_that_mixture_meV_per_atom": 94}, "notes_on_the_results": {"notes": ["The crystal's relaxation moved far from the starting structure.", "Through its 4 Se, Co shares edges with 2 Co and 2 Ti, and corners with 2 Co (Co–Se–Co 98°), 5 In and 1 Ti. Through its 5 Se, In shares a face with 1 Ti, edges with 2 In and 1 Ti, and corners with 5 Co and 6 Ti. Through its 6 Se, Ti shares a face with 1 In, edges with 2 Co, 1 In and 4 Ti, and corners with 1 Co and 6 In.", "The formation energy is relative to ferromagnetic fcc Co (lower in r²SCAN than its usual form), tetragonal In, ω-Ti (lower in r²SCAN than its usual form) and trigonal Se.", "In its magnetic order, a distortion shifts atoms by up to 0.02 Å, which is averaged out in the structure that is given. Before that averaging, half of Co has 4 Se (1 at 2.36, 2 at 2.41 and 1 at 2.45 Å) and half has 4 Se at 2.36 to 2.45 Å."]}, "run_times": {"relaxation_and_ground_state": ["The learned potential PET-OMat, first guess at the structure, which DFT may not use (12 atoms): 13 s on 4 vCPUs (AMD EPYC).", "r²SCAN single point, 2 runs (12 atoms): 21 s (40 k-points, spin-polarised) and 28 s (180 k-points, light settings) on 4 vCPUs (AMD EPYC).", "r²SCAN single point, 26 runs (spin-polarised, light settings): from 11 s (12 atoms, 200 k-points) to 1.8 min (48 atoms, 48 k-points) on 16 vCPUs (AMD EPYC), summing to 16 min.", "r²SCAN relaxation, 13 runs (spin-polarised): from 27 s (12 atoms, 144 k-points, 4 steps) to 6.5 min (48 atoms, 45 k-points, 11 steps) on 16 vCPUs (AMD EPYC), summing to 21 min.", "r²SCAN single point with band energies, 3 runs (48 atoms, 36 k-points, spin-polarised): from 2.6 min (bands at 30 k-points) to 4.5 min (bands at 91 k-points) on 16 vCPUs (AMD EPYC), summing to 11 min.", "Together these used 13 vCPU-hours."]}}